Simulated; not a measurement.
{"formula": "Rb2MoO2S2", "space_group": "C2/c", "property": "refractive index and optical absorption", "method": {"name": "r²SCAN+rVV10 by independent particles, moved to HSE06's gap, without excitons, local fields, phonons or spin–orbit coupling", "program": "dft", "known_error": "In our tests on 54 crystals with direct gaps over 1.2 eV, it missed the refractive index measured below the gap by 3% on average, while Abbe numbers were about a quarter too high, and absorption near the edge was often only half the measured."}, "notes": ["The onsets share the error of HSE06's gap. In our tests on 25 oxides of early transition metals to which it gave 2 to 4 eV, HSE06 missed the measured gap, mostly an edge of absorption, by 0.4 eV on average, and was usually too wide.", "Coordinates of k are in the reciprocal axes of the conventional cell.", "The remaining notes are on the crystal's structure and ground state.", "The gap in r²SCAN+rVV10 is typically 20 to 30% too narrow, by our tests."], "values": {"refractive_index_at_long_wavelengths": 2.05, "electronic_permittivity": 4.21, "refractive_index_at_589_nm": 2.17, "refractive_index_at_589_nm_by_polarisation": {"nearly perpendicular to the bc plane": 1.96, "along b": 2.13, "at 4° from c": 2.41}, "birefringence_at_long_wavelengths": 0.302, "birefringence_at_589_nm": 0.453, "abbe_number": 9.7, "onset_of_direct_absorption_at_1_per_μm_eV": 3.15, "onset_above_band_gap_eV": 0.24, "onset_of_direct_absorption_at_10_per_μm_eV": 3.2, "direct_absorption_at_589_nm_per_μm": 0, "efficiency_of_an_ideal_solar_cell_0.5_μm_thick_by_direct_absorption_percent": 2.8}, "structure": {"cell": {"a": 11.172, "b": 7.351, "c": 9.553, "beta": 118.86}, "sites": [["Rb", "8f", 0.2008, 0.0574, 0.3362], ["Mo", "4e", 0, 0.578, 0.25], ["O", "8f", 0.1474, 0.4446, 0.3231], ["S", "8f", 0.0139, 0.2442, 0.9453]], "relaxed_in": "r²SCAN+rVV10", "starting_structure": "a calculated one from the Materials Project"}, "ground_state": {"method": "r²SCAN+rVV10", "program": "dft", "energy_above_hull_meV_per_atom": 0, "magnetic_order": "none"}, "notes_on_the_results": {"notes": ["Every transition is moved up by 0.62 eV, which makes the least direct gap 3.15 eV, as in HSE06. The band gap in HSE06 is 2.91 eV, and without phonons nothing is absorbed between the two.", "The transition across r²SCAN+rVV10's least direct gap, at a point near k = (0, 0.76, 0), is weak: its Kane energy 2|p|²/m is 0.59 eV, as a mean over polarisations. The first transition at that point whose mean Kane energy is 1 eV or more lies 2.10 eV higher. But absorption is strong just above that gap, so the transition across the least direct gap doesn't describe the edge.", "Some polarisation reaches 1 per μm at 3.15 eV, and at 3.79 eV all of them do, a spread of 0.64 eV. The first polarisation lies at 4° from c and the last nearly perpendicular to the bc plane, 89° apart.", "Up to 10 eV, the mean ε₂, smoothed, has 7 peaks, of which the lowest in energy and the most prominent are 4.3 at 3.6 eV, 5.3 at 4.3 eV, 5.1 at 6.2 eV and 5.4 at 7.1 eV.", "Sunlight (AM1.5G) offers 2.4 mA/cm² above the band gap of 2.91 eV, of which a film 500 nm thick on a mirror, with no reflection at its front, absorbs 1.2 by direct transitions. With only the radiative loss of a perfect absorber with that gap, a film's efficiency would be 2.8%."]}, "run_times": {"this_property": ["HSE06 single point with band energies (14 atoms, 36 k-points, bands at 5 k-points): 25 s on 16 vCPUs (AMD EPYC).", "r²SCAN+rVV10 single point with independent-particle optics, 2 runs (14 atoms, 60 k-points): 41 s (1 k-point for the optics, 39 empty bands) and 9.7 min (73 empty bands) on 4 vCPUs (AMD EPYC).", "Together these used 48 vCPU-minutes."]}}